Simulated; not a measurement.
{"formula": "CaMg3GeN4", "space_group": "Cm", "property": "point defect", "of": {"defect": "Al on Mg's site", "site": ["Mg", "2a", 0.7895, 0, 0.152]}, "method": {"name": "DD-RSH-CAM supercell at one k-point, with the atoms held where r²SCAN left them after a search in PBEsol, and corrected for its size", "program": "VASP 6.6.1, with our DFT code for the band gap and the permittivities, and pydefect 0.10.1 for the correction", "known_error": "Seventeen donors' levels were 0.19 eV from measured ones on average, but the six deeper than 0.1 eV were 0.4 off and the worst 1.7."}, "notes": ["Only the nearest neighbours are listed, so longer bonds may be left out.", "A shallow level's depth isn't the hybrid's own, since the model takes its mass and permittivity from the study in r²SCAN.", "The remaining notes are on the crystal's structure and ground state.", "The gap in r²SCAN is typically 20 to 30% too narrow, by our tests."], "structure": {"cell": {"a": 11.378, "b": 3.296, "c": 8.249, "beta": 131.99}, "sites": [["Ca", "2a", 0, 0, 0], ["Mg", "2a", 0.1413, 0, 0.7886], ["Mg", "2a", 0.3381, 0, 0.5367], ["Mg", "2a", 0.7895, 0, 0.152], ["Ge", "2a", 0.5856, 0, 0.3785], ["N", "2a", 0.1395, 0, 0.5378], ["N", "2a", 0.3815, 0, 0.1127], ["N", "2a", 0.5566, 0, 0.8377], ["N", "2a", 0.7257, 0, 0.333]], "relaxed_in": "r²SCAN", "starting_structure": "a calculated one, made by putting other elements into a structure from the Materials Project or the Crystallography Open Database and relaxing it with the learned potential PET-OMat"}, "values": {"host_band_gap_eV": 2.9, "stable_charges": [1, 0], "transition_levels": [{"charges": "+1/0", "above_valence_band_eV": 2.88, "below_conduction_band_eV": 0.02, "kind": "shallow donor"}]}, "ground_state": {"method": "r²SCAN", "program": "our DFT code", "energy_above_hull_meV_per_atom": 47, "magnetic_order": "none"}, "notes_on_the_results": {"notes": ["Charges from +1 to −1 were calculated, in a supercell of 72 atoms whose images lie 10.6 Å apart. There, at one mean-value k-point, away from Γ, VASP relaxed 13 defect structures with PBEsol, and then, with r²SCAN, the best at each charge that the defect held. A relaxation stops, often at its first step in the second functional, once it is predicted to gain under 4 meV more in the first or 8 meV in the second, and that gain is counted. One that runs out of steps may have up to 50 meV left. The size correction (after Kumagai and Oba) uses a static permittivity of 10.5 to 15.8 by axis. Of three sites it is on the one that is lowest at a charge of +1, by 0.01 and 0.01 eV in PBEsol. Its other charges were started only there, and on another site its levels may differ.", "VASP then ran DD-RSH-CAM on three of the defect's structures and on the perfect cell, with the atoms held. Those are the states that were stable in r²SCAN or might become so, and the hybrid hasn't tested any other charge. The valence-band top is the perfect cell's highest level, moved by r²SCAN's step from its k-point to the true top, and the gap of 2.9 eV is DD-RSH-CAM's by our DFT code. DD-RSH-CAM's share of exact exchange falls from 100% at short range to 20% at long range, which is the inverse of the crystal's electronic permittivity, and is half way between at 0.4 Å.", "As the Fermi level rises through the gap, the defect's charge goes from +1 to 0. (+1/0) is shallow: no deeper state of its electron was found, and a hydrogen-like model with a calculated band mass of 0.27 free-electron masses binds it by roughly 0.02 eV. No negative state was found to be stable in the gap (though the crossing (+1/−1) lies only 0.07 eV inside the conduction band).", "Counting from the valence-band top, the study from r²SCAN's energies, in HSE06's gap of 2.3 eV, has (+1/0) shallow, about 0.02 eV from the conduction-band bottom by a hydrogen-like model.", "At a charge of +1, it has 4 N at 1.91 Å, where Mg had 4 N at 2.05 to 2.13 Å.", "In DD-RSH-CAM some of the charge is in a band at a charge of 0, so that state is left out.", "At a charge of −1 the extra electrons spread widely from each of the search's usual starting structures that settled in PBEsol, whose conduction band lies too low. So four distorted starting structures were relaxed again at a k-point where that band lies 0.77 eV higher. The lowest structure that kept those electrons localised was relaxed in r²SCAN at the usual k-point, and kept them there too.", "These further numbers aren't settled. A state at a charge of 0 isn't counted, since some of the charge is in a band. If it is counted, then by DD-RSH-CAM's own states, at +1, 0 and −1, (+1/0) lies 0.09 eV inside the conduction band. The energy of so spread an electron depends on the cell. At its one k-point, the perfect crystal's lowest empty level lies 0.59 eV above the conduction-band bottom, and the electron gains up to 0.37 eV by exchange with itself.", "The remaining notes are on the crystal's structure and ground state.", "The crystal lies 47 meV per atom above another structure of this formula, one built by analogy with a form of CaMg₃SiN₄, in space group I4_1/a."]}, "run_times": {"this_property": ["Our DFT code, r²SCAN DFPT permittivity and Born charges with their ground state (9 atoms, 144 k-points, further k-points of its own for the field's response): 71 s on 16 vCPUs (Intel Xeon).", "Our DFT code, RPA@r²SCAN dielectric matrix at one q-point with its ground state (9 atoms, 3 k-points, 1,032 empty bands, 150 eV screening cutoff): 12 s on 16 vCPUs (Intel Xeon).", "Our DFT code, DD-RSH-CAM single point (9 atoms, 81 k-points): 19 s on 16 vCPUs (AMD EPYC).", "Our DFT code, DD-RSH-CAM's screened stand-in single point with band energies (9 atoms, 81 k-points, bands at 2 k-points): 63 s on 16 vCPUs (Intel Xeon).", "Our DFT code, r²SCAN single point (9 atoms, 81 k-points): 13 s on 4 vCPUs (Intel Xeon).", "Our DFT code, HSE06 single point with band energies (9 atoms, 81 k-points, bands at 2 k-points): 62 s on 16 vCPUs (Intel Xeon).", "Our DFT code, r²SCAN single point with band energies (9 atoms, 192 k-points, bands at 4 k-points): 18 s on 4 vCPUs (Intel Xeon).", "Our DFT code, r²SCAN DFPT Γ-point phonons, permittivity and Born charges with their ground state (9 atoms, 144 k-points, further k-points of its own for the field's response): 4.3 min on 4 vCPUs (Intel Xeon Platinum 8259CL).", "pydefect, finite-size charge corrections, 15 runs: 2 to 4 s each on 4 vCPUs, summing to 33 s.", "Its runs, timed or not, include those on the perfect crystal, and the semilocal search for the defect's structures."]}}